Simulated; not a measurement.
{"formula": "MgTiTeO6", "space_group": "P-31c", "property": "dielectric response", "method": {"name": "r²SCAN perturbation theory, at 0 K", "program": "dft", "known_error": "In our tests against measurements, in r²SCAN, electronic permittivities under 5, in transition metals' compounds, were typically 10% off (4 crystals), and static ones under 20 were 4% off (85, mostly measured at room temperature)."}, "notes": ["The indices and the reflectance, at normal incidence, hold well below the gap and above the vibrations, and the polarisability is by Clausius and Mossotti's relation. A single permittivity is a mean over directions, and the single index and the reflectance follow from the mean electronic permittivity. The principal indices are listed lowest first, and the birefringence is their spread.", "Tensors have x along a and y in the plane of a and b, and a Born tensor is that of the atom at its site's listed position, with a row for each direction of the field.", "The listed frequencies are harmonic, at Γ and transverse, with each degenerate set given once. Stability away from Γ wasn't calculated.", "The values leave out spin–orbit coupling.", "The remaining notes are on the crystal's structure and ground state.", "In a wide-gap oxide of Ti, V, Nb, Ta, Mo or W, the gap in r²SCAN is typically 0 to 15% below the measured edge of absorption, by our tests."], "caution": "Some of these results are doubtful; see the notes after them.", "values": {"static_permittivity": 16.2, "electronic_permittivity": 4.2, "ionic_permittivity": 12.0, "refractive_index": 2.05, "principal_refractive_indices": [1.797, 2.165, 2.165], "birefringence": 0.368, "reflectance_below_the_gap": 0.118, "electronic_polarisability_Å3_per_formula_unit": 12.4, "static_permittivity_tensor": [[18.5, 0, 0], [0, 18.5, 0], [0, 0, 11.5]], "electronic_permittivity_tensor": [[4.69, 0, 0], [0, 4.69, 0], [0, 0, 3.23]], "born_charges_e": [{"site": "Mg", "mean": 2.51, "tensor": [[2.35, 0.09, 0], [-0.09, 2.35, 0], [0, 0, 2.84]]}, {"site": "Ti", "mean": 5.05, "tensor": [[6.02, 0, 0], [0, 6.02, 0], [0, 0, 3.11]]}, {"site": "Te", "mean": 4.97, "tensor": [[5.98, 0, 0], [0, 5.98, 0], [0, 0, 2.96]]}, {"site": "O", "mean": -2.09, "tensor": [[-3.0, -0.55, 0.44], [-0.43, -1.78, -0.18], [0.4, -0.32, -1.48]]}], "infrared_active_frequencies_cm-1": [112, 214, 242, 243, 243, 282, 322, 374, 454, 505, 524, 597, 619, 678], "permittivity_that_each_adds": [0.97, 0.64, 0.2, 0.76, 1.22, 0.1, 4.99, 0.06, 1.81, 0.65, 0.22, 0.06, 0.25, 0.06], "other_optical_frequencies_cm-1": [86, 101, 152, 287, 309, 309, 337, 372, 386, 401, 471, 500, 534, 587, 655, 659, 665, 686, 689, 729], "highest_polar_longitudinal_frequency_cm-1": 760}, "structure": {"cell": {"a": 5.071, "c": 9.041}, "sites": [["Mg", "2b", 0, 0, 0], ["Ti", "2c", "1/3", "2/3", 0.25], ["Te", "2d", "2/3", "1/3", 0.25], ["O", "12i", 0.0061, 0.3578, 0.6343]], "relaxed_in": "r²SCAN", "starting_structure": "a calculated one from the Alexandria database"}, "ground_state": {"method": "r²SCAN", "program": "dft", "energy_above_hull_meV_per_atom": 54, "magnetic_order": "none"}, "notes_on_the_results": {"notes": ["The k-mesh may be coarse for the vibrations. It wasn't refined further, since a small error in their forces would change the static permittivity by under 4%.", "Of the 12.0 that the ions add to the mean permittivity, 4.99 comes from the vibration at 322 cm⁻¹ (kinetic energy 74% O and 17% Ti), 1.81 from that at 454 cm⁻¹ (92% O) and 1.22 from that at 243 cm⁻¹ (66% Mg and 31% O). The lowest vibration that adds 0.1 or more is at 112 cm⁻¹ (58% Ti and 35% Te), and adds 0.97. The polar vibrations' mean frequency, weighted by what each adds and taken over inverse squares, is 250 cm⁻¹.", "The lowest optical vibration's kinetic energy is 50% Te, 32% O and 18% Ti, and the highest one's 74% O, 13% Te and 12% Ti.", "The structure's symmetry forbids piezoelectricity.", "The remaining notes are on the crystal's structure and ground state.", "The crystal lies 54 meV per atom above another structure of this formula, one from our own calculations in space group P4_2nm."]}, "run_times": {"this_property": ["r²SCAN DFPT Γ-point phonons, permittivity and Born charges with their ground state (18 atoms, 48 k-points, further k-points of its own for the field's response): 38 s on 16 vCPUs (Intel Xeon)."]}}